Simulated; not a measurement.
{"formula": "NaMn2Cr3S8", "space_group": "R3m", "property": "electric field gradients and quadrupole couplings", "method": {"name": "r²SCAN", "program": "dft", "known_error": "In our tests on 74 crystals, none a known magnet or with a U, 83 quadrupole couplings lay typically 10% from the measured ones, but small ones can be far off, and in four salts with nearly degenerate d orbitals Fe's Mössbauer splittings were mostly 1.6 to 3 times too large."}, "notes": ["The gradients are for atoms at rest. Vzz is the tensor's principal value of largest size. A coupling is the size of eQVzz/h, for the isotope's tabulated quadrupole moment Q (Stone, IAEA, INDC(NDS)-0833, 2021). A site's number counts its element's sites in the structure's order.", "The gradients are those of the magnetic state, whose order, uneven filling of the orbitals or slight distortion can give a site a gradient or an asymmetry that the structure's symmetry forbids. Where it makes a site's atoms differ, the largest is given. An NQR line leaves out the hyperfine field of that order, which would split it.", "The remaining notes are on the crystal's structure and ground state.", "r²SCAN can choose the wrong magnetic order, or give one to a crystal that really has none."], "caution": "The crystal's structure or ground state is in some doubt; see the notes after the results.", "values": {"sites": {"Na": {"Vzz_1e21_V_per_m2": -0.006, "asymmetry": 0.0, "Vzz_axis": "along c (towards a neighbouring S)", "isotope": "23Na", "quadrupole_coupling_size_MHz": 0.015, "highest_NQR_line_MHz": 0.007}, "Mn1": {"Vzz_1e21_V_per_m2": -0.94, "asymmetry": 0.0, "isotope": "55Mn", "quadrupole_coupling_size_MHz": 7.52, "highest_NQR_line_MHz": 2.26}, "Mn2": {"Vzz_1e21_V_per_m2": -1.55, "asymmetry": 0.0, "isotope": "55Mn", "quadrupole_coupling_size_MHz": 12.3, "highest_NQR_line_MHz": 3.7}, "Cr": {"Vzz_1e21_V_per_m2": -1.48, "asymmetry": 0.41, "isotope": "53Cr", "quadrupole_coupling_size_MHz": 5.36, "highest_NQR_line_MHz": 2.75}, "S1": {"Vzz_1e21_V_per_m2": 0.27, "asymmetry": 0.0, "isotope": "33S", "quadrupole_coupling_size_MHz": 0.459, "highest_NQR_line_MHz": 0.23}, "S2": {"Vzz_1e21_V_per_m2": -4.27, "asymmetry": 0.0, "isotope": "33S", "quadrupole_coupling_size_MHz": 7.16, "highest_NQR_line_MHz": 3.58}, "S3": {"Vzz_1e21_V_per_m2": 6.92, "asymmetry": 0.69, "isotope": "33S", "quadrupole_coupling_size_MHz": 11.6, "highest_NQR_line_MHz": 6.26}, "S4": {"Vzz_1e21_V_per_m2": 3.29, "asymmetry": 0.1, "isotope": "33S", "quadrupole_coupling_size_MHz": 5.52, "highest_NQR_line_MHz": 2.77}}}, "structure": {"cell": {"a": 7.228, "c": 17.616}, "sites": [["Na", "3a", 0, 0, 0], ["Mn", "3a", 0, 0, 0.2514], ["Mn", "3a", 0, 0, 0.6256], ["Cr", "9b", 0.1693, 0.8307, 0.4574], ["S", "3a", 0, 0, 0.3863], ["S", "3a", 0, 0, 0.858], ["S", "9b", 0.142, 0.858, 0.7118], ["S", "9b", 0.1822, 0.8178, 0.2049]], "relaxed_in": "r²SCAN", "starting_structure": "a calculated one from the Alexandria database"}, "ground_state": {"method": "r²SCAN", "program": "dft", "energy_above_hull_meV_per_atom": 56, "magnetic_order": "ferrimagnetic", "kind_of_order_is_decided_in_this_method": false}, "notes_on_the_results": {"notes": ["The remaining notes are on the crystal's structure and ground state.", "Calculated moments can open a gap as narrow as this crystal's in one that is really a metal, as r²SCAN's do in TaSe₂, though a real gap may also be wider."]}, "run_times": {"this_property": ["r²SCAN single point with electric field gradients (14 atoms, 196 k-points, spin-polarised): 46 s on 16 vCPUs (Intel Xeon)."]}}